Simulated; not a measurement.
{"formula": "BiB2O4F", "space_group": "P3_2", "property": "point defect", "of": {"defect": "Be on B's site", "site": ["B", "3a", 0.017, 0.3965, 0.4506]}, "method": {"name": "HSE06 supercell at one k-point, with the atoms held where r²SCAN left them after a search in PBEsol, and corrected for its size", "program": "VASP 6.6.1, with our DFT code for the band gap and the permittivities, and pydefect 0.10.1 for the correction", "known_error": "Only two deep acceptors' levels were checked, which were 0.06 and 0.13 eV deeper than measured; it binds localised holes less deeply than our study in r²SCAN, by up to 2 eV in the widest gaps."}, "notes": ["Charges from +1 to −1 were calculated, in a supercell of 72 atoms whose images lie 9.3 Å apart. There, at one mean-value k-point, away from Γ, VASP relaxed nine defect structures with PBEsol, and then, with r²SCAN, the best at each charge that the defect held. A relaxation stops, often at its first step in the second functional, once it is predicted to gain under 4 meV more in the first or 8 meV in the second, and that gain is counted. One that runs out of steps may have up to 50 meV left. The size correction (after Kumagai and Oba) uses a static permittivity of 12.3 to 14.9 by axis. Of two sites it is on the one that is lowest at a charge of −1, by 0.40 eV in PBEsol. Its other charges were started only there, and on another site its levels may differ.", "Only the nearest neighbours are listed, so longer bonds may be left out.", "In such a compound of Bi, HSE06's gap may be too wide as well as too narrow, and the levels' depths err with it.", "The remaining notes are on the crystal's structure and ground state.", "With spin–orbit coupling a gap in r²SCAN is usually too narrow, so it needn't be nearer the real one than the gap without."], "structure": {"cell": {"a": 6.722, "c": 6.47}, "sites": [["Bi", "3a", 0.0393, 0.4331, 0], ["B", "3a", 0.017, 0.3965, 0.4506], ["B", "3a", 0.0237, 0.9035, 0.0018], ["O", "3a", 0.0375, 0.0946, 0.886], ["O", "3a", 0.149, 0.5914, 0.3149], ["O", "3a", 0.1529, 0.3528, 0.6007], ["O", "3a", 0.3108, 0.1089, 0.6404], ["F", "3a", 0.5763, 0.1445, 0.9025]], "relaxed_in": "r²SCAN", "starting_structure": "a measured one from the Crystallography Open Database"}, "values": {"host_band_gap_eV": 5.95, "stable_charges": [0, -1], "further_charges_may_be_stable": true, "transition_levels": [{"charges": "0/-1", "above_valence_band_eV": 0.76, "below_conduction_band_eV": 5.19}]}, "ground_state": {"method": "r²SCAN", "program": "our DFT code", "energy_above_hull_meV_per_atom": 0, "magnetic_order": "none"}, "notes_on_the_results": {"notes": ["VASP then ran HSE06 on two of the defect's structures and on the perfect cell, with the atoms held. Those are the states that were stable in r²SCAN or might become so, and the hybrid hasn't tested any other charge. The valence-band top is the perfect cell's highest level, moved by r²SCAN's step from its k-point to the true top, and the gap of 6.0 eV is HSE06's by our DFT code. These values leave out spin–orbit coupling, which narrows the ground state's gap by 0.91 eV.", "As the Fermi level rises through the gap, the defect's charge goes from 0 to −1. (0/−1) lies 0.76 eV above the valence-band top and 5.19 eV below the conduction-band bottom. No positive state was found to be stable in the gap (but no starting structure put a second hole into the first one's distortion).", "Counting from the valence-band top, the study from r²SCAN's energies, in the same gap, has (0/−1) at 1.25 eV. That study's energy at a charge of 0 isn't plain r²SCAN's, whose self-interaction tends to spread a carrier. The trapped hole's energy is taken from its orbital, as calculated in the same structure without that carrier.", "At a charge of −1, it has 1 F at 1.56 Å and 3 O at 1.58 to 1.65 Å, where B had 1 F at 1.44 Å and 3 O at 1.46 Å. At a charge of 0, with one unpaired electron and 71% of the atoms' spin on one O, it has 1 F at 1.53 Å and 3 O at 1.61 to 1.67 Å, where B had 1 F at 1.44 Å and 3 O at 1.46 Å.", "With self-interaction taken out, the study in r²SCAN traps a hole 1.25 eV from the valence-band top, at a charge of 0. Methods can differ by half an eV or more on such a carrier, even on one structure.", "The remaining notes are on the crystal's structure and ground state.", "Without spin–orbit coupling, a wide gap in r²SCAN of an oxide of Bi is typically within about 10% of the measured edge of absorption."]}, "run_times": {"this_property": ["Our DFT code, r²SCAN single point (24 atoms, 4×4×4 k-mesh): 18 s on 4 vCPUs (AMD EPYC).", "Our DFT code, HSE06 single point with band energies (24 atoms, 3×3×3 k-mesh, bands at 4 k-points): 93 s on 16 vCPUs (AMD EPYC).", "Our DFT code, r²SCAN single point with band energies (24 atoms, 96 k-points, bands at 4 k-points): 23 s on 4 vCPUs (AMD EPYC).", "Our DFT code, r²SCAN DFPT Γ-point phonons, permittivity and Born charges with their ground state (24 atoms, 4×4×4 k-mesh, further k-points of its own for the field's response): 48 s on 16 vCPUs (AMD EPYC).", "pydefect, finite-size charge corrections, 16 runs: 2 to 5 s each on 4 vCPUs (AMD EPYC), summing to 44 s.", "Its runs, timed or not, include those on the perfect crystal, and the semilocal search for the defect's structures."]}}